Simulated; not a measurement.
{"formula": "Y7NiS5", "space_group": "Cmcm", "property": "Bader charges", "method": {"name": "r²SCAN, with Bader's analysis of the density", "program": "our DFT code", "known_error": "In our tests on over 100 crystals, our DFT code's and VASP's mean charges of an element differed by 0.01 e in the median, and by about 0.3 e at most, in perchlorates, where our DFT code's match a calculation with all the electrons."}, "notes": ["Sites are numbered by element in the order of the structure's list, and are given only where an element's atoms differ by 0.05 e or more.", "A Bader charge is not an oxidation state: in a salt it's usually smaller, and in an alloy it also counts how the atoms share the space.", "Our own script averages the atoms' charges, and gives any maximum of the density on a bond between two like atoms of a non-metal or metalloid to those atoms.", "Electrons between the atoms, as in an electride, count as an atom's unless the density has a maximum there."], "structure": {"cell": {"a": 3.839, "b": 12.854, "c": 23.487}, "sites": [["Y", "4c", 0, 0.4591, 0.25], ["Y", "8f", 0, 0.0893, 0.6115], ["Y", "8f", 0, 0.194, 0.1791], ["Y", "8f", 0, 0.3618, 0.5369], ["Ni", "4c", 0, 0.8019, 0.25], ["S", "4a", 0, 0, 0], ["S", "8f", 0, 0.2761, 0.071], ["S", "8f", 0, 0.4488, 0.6418]], "relaxed_in": "r²SCAN", "starting_structure": "a calculated one from the Alexandria database"}, "values": {"mean_charges_e": {"Y": 1.58, "Ni": -2.57, "S": -1.7}, "charges_of_unlike_sites_e": {"Y1": 1.41, "Y2": 1.67, "Y3": 1.4, "Y4": 1.75, "S1": -1.65, "S2": -1.71, "S3": -1.71}, "mean_basin_volumes_Å3": {"Y": 17.2, "Ni": 35.5, "S": 26.8}}, "ground_state": {"method": "r²SCAN", "program": "our DFT code", "energy_above_hull_meV_per_atom": 11, "magnetic_order": "none"}, "run_times": {"this_property": ["Our DFT code, r²SCAN single point with Bader charges (26 atoms, 216 k-points): 61 s on 16 vCPUs (Intel Xeon)."]}}